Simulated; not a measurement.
{"formula": "Li2Si", "space_group": "R-3m", "property": "Bader charges", "method": {"name": "r²SCAN, with Bader's analysis of the density", "program": "our DFT code", "known_error": "In our tests on over 100 crystals, our DFT code's and VASP's mean charges of an element differed by 0.01 e in the median, and by about 0.3 e at most, in perchlorates, where our DFT code's match a calculation with all the electrons."}, "notes": ["A Bader charge is not an oxidation state: in a salt it's usually smaller, and in an alloy it also counts how the atoms share the space.", "Our own script averages the atoms' charges, and gives any maximum of the density on a bond between two like atoms of a non-metal or metalloid to those atoms.", "Electrons between the atoms, as in an electride, count as an atom's unless the density has a maximum there.", "The remaining notes are on the crystal's structure and ground state.", "A real form can lie above another if it is made at high pressure or temperature. DFT can also misrank two forms, as r²SCAN puts rutile above anatase, and hcp Co above bcc."], "caution": "The crystal's structure or ground state is in some doubt; see the notes after the results.", "values": {"mean_charges_e": {"Li": 0.85, "Si": -1.71}, "mean_basin_volumes_Å3": {"Li": 3.9, "Si": 42.6}}, "structure": {"cell": {"a": 4.343, "c": 18.48}, "sites": [["Li", "6c", 0, 0, 0.1448], ["Li", "6c", 0, 0, 0.2949], ["Si", "6c", 0, 0, 0.4387]], "relaxed_in": "r²SCAN", "starting_structure": "a calculated one from the Materials Project"}, "ground_state": {"method": "r²SCAN", "program": "our DFT code", "energy_above_hull_meV_per_atom": 37, "magnetic_order": "none"}, "notes_on_the_results": {"notes": ["The remaining notes are on the crystal's structure and ground state.", "Another structure of this formula, one from OQMD in space group C2/m, lies 32 meV per atom below the crystal."]}, "run_times": {"this_property": ["Our DFT code, r²SCAN single point with Bader charges (6 atoms, 1,323 k-points): 8 s on 4 vCPUs (AMD EPYC)."]}}